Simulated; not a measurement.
{"film": "amorphous InGaZnO₄ (cooled at 3 K/ps)", "defect": "one added H", "method": "Plane-wave PAW DFT in VASP 6.6.1, with the potentials In_d, Ga_d_GW, Zn, O and H, at 450 eV, in a periodic amorphous cell of about 72 metal atoms, made self-consistent at the one k-point (¼, ¼, ¼). Each run begins with a rough one in PBEsol, which in a charged cell gives a BRMIX warning, as it starts from neutral atoms. Every run is a single point at a structure that r²SCAN relaxed in our DFT code, in a cell that a learned potential had quenched. A defect's structure is a minimum from a search about one site. It needn't be the lowest there, nor its charge the stable one. The cell has one defect for about 100 O, and a uniform background cancels any charge. Its O are matched to the perfect film's by the least movement, which also names any vacant site, and a distance from the defect is from the nearest of that site and its H. r²SCAN and LAK are meta-GGAs, and HSE06 is a screened hybrid. A shift is a core electron's binding energy, as XPS sees it, less its element's mean in the perfect cell. An initial-state shift has no hole, and is that of the depth of r²SCAN's 1s level, for the metals too. A shift with the hole comes from the cost in total energy of taking an electron from one atom's O 1s, In 3d, Ga 2p or Zn 2p shell and out of the cell, while the valence electrons relax, without spin, and the atoms and the other core electrons are held. That cost less the 1s level's depth is set against its mean over eight O, or two atoms of that metal, drawn at random from the perfect cell, and the difference is added to the initial-state shift. A defect's cell is aligned with the perfect one on the levels of the half of the atoms that lie furthest from the defect. The atoms described are any hydroxyl's O, the nearest metal to any H on metal and, where electrons are trapped, the nearby metal or pair of metals whose spheres gain most s electrons in r²SCAN. Beside an H, those must also match the metals that hold the electrons in our DFT code. If that leaves no O or no metal, the most changed one is added, which is that within 4 Å whose 1s level the defect moves most, up or down. In, Ga and Zn count as bonded to O within 2.65, 2.35 and 2.5 Å, and to H within 2.45, 2.2 and 2.25, and H to O within 1.3.", "film's_making": "The film is modelled by 8 cubic, periodic and stoichiometric cells of 168 atoms, with no surface and no hydrogen of their own. A learned potential cooled each from a melt, at 3 K/ps from 1,900 to 700 K, at no pressure. r²SCAN relaxed the cells to zero pressure, though a cube keeps a shear stress of about 1 GPa, and aged them: it put a vacancy (neutral, and +2) or a proton at each O, or a hydride beside each metal atom, relaxed, undid that and relaxed again, and kept any form that was over 0.04 eV lower with no O–O or metal–metal bond. A wider search can still find lower ones. A sputtered or ALD film isn't made so, and its structure may differ.", "known_errors": "An initial-state shift can have the wrong sign beside a defect: in our first 450 or so defects, r²SCAN's hole added 0.4 to 1.0 eV at a hydroxyl, and took 0.3 to 1.0 eV from a metal with trapped electrons, 0.2 ± 0.1 from a hydride's metal and 0.1 ± 0.2 from an O beside a vacancy. Beside a charged defect that was alone, with no free carriers, the shifts would be roughly 0.2 eV higher for each positive charge and lower for each negative one, which can be 100% of them, and that isn't added. The few drawn atoms leave the zero of the shifts with a hole unsure by about 0.04 eV, or 8% of a shift of 0.5 eV. In five defects' cells, a cutoff of 600 eV or four k-points moved r²SCAN's shifts by at most 0.01 eV, or 2% of their mean size. Between gases, such shifts were within about 5% of those of PySCF with all electrons, though each metal had only two or three gases. No larger cell was tried, and no second code has repeated a film.", "lab_check": "Against hydroxyls' measured O 1s shifts in eight crystalline hydroxides and oxyhydroxides, r²SCAN's were 14% (0.16 eV) off on average, mostly too small, which passes our bar of 25%. LAK's and HSE06's were 12% off. In amorphous InGaZnO₄, ZnGa₂O₄ and ZnAl₂O₄, seven separations of O 1s from a metal's line, less the same in that metal's own oxide, were 92% (0.23 eV) off in r²SCAN, which misses that bar, though the sources themselves scatter by 0.1 to 0.3 eV. The shifts of metal–metal bonds in GaSe and InSe had the right sign and were 33% too small, but are too few for a test. No shift at a vacancy or a hydride was checked.", "series": "XPS shifts: added H atoms in amorphous InGaZnO₄ (cooled at 3 K/ps)", "cell": {"name": "cell 1, site 100", "atoms_with_no_defect": "In24 Ga24 Zn24 O96", "side_Å": 12.86, "film's_density_g/cm³": 5.88}, "charge": "−1", "hydrogen_is": "H on metal", "atoms_within_4_Å_of_the_defect_or_described_below,_by_their_numbers_in_this_cell,_xyz_in_Å": "H 168: 0.00 0.00 0.00; Ga 46: 0.42 0.38 -1.47; Zn 58: -0.58 0.73 1.78; O 84: 0.02 -1.29 2.04; Zn 68: -2.27 -0.63 -0.59; O 139: -0.96 -1.00 -2.07; O 99: -2.30 0.27 1.15; O 130: 1.86 1.56 -0.89; O 148: 2.43 -1.00 0.63; O 125: 0.23 2.45 1.46; O 100: -0.44 1.89 -2.26; Ga 31: -0.94 -2.66 1.23; Zn 48: 2.90 0.89 0.60; Ga 47: 1.18 3.06 -0.12; O 121: 1.33 0.06 -3.11; Ga 35: 1.88 -1.67 2.30; O 96: -2.33 -2.50 0.05; O 72: 0.38 -3.50 0.09; In 17: -0.24 -3.12 -1.93; O 81: -2.49 3.08 -0.25", "about_this_form": ["This form came from a search for H on metal, which usually isn't the lowest at this charge: in r²SCAN a hydroxyl beside a metal–metal bond is often lower."], "atoms": [{"line": "O 1s of atom 130", "is": "the most changed O within 4 Å", "neighbours_(and_how_many_O_each_metal_has)": "Ga at 1.81 Å (4 O), Zn at 1.93 Å (4 O), Ga at 1.95 Å (4 O)", "from_the_defect_Å": 2.59, "in_the_perfect_film": "Ga at 1.81 Å (4 O), Ga at 1.82 Å (4 O), Zn at 1.95 Å (4 O)", "moved_from_there_Å": 0.4, "initial-state_shift_in_r²SCAN_eV": -0.4, "of_which_the_change_from_the_perfect_film_eV": -0.63, "shift_with_the_hole_eV": {"r²SCAN": -0.31, "LAK": -0.3, "HSE06": -0.31}}, {"line": "Ga 2p of atom 46", "is": "the nearest metal to an H on metal", "neighbours": "O at 1.90, 1.91, 1.95 and 2.04 Å; H at 1.58 Å; nearest metal Ga at 2.81 Å", "from_the_defect_Å": 1.58, "in_the_perfect_film": "O at 1.80, 1.81, 1.86 and 1.89 Å; nearest metal Ga at 2.78 Å", "moved_from_there_Å": 0.14, "initial-state_shift_in_r²SCAN_eV": -0.22, "of_which_the_change_from_the_perfect_film_eV": -0.28, "shift_with_the_hole_eV": {"r²SCAN": -0.38, "LAK": -0.38, "HSE06": -0.38}}], "other_atoms_within_4_Å": {"columns": "the atom (and its neighbours), its distance from the defect in Å, its initial-state shift in r²SCAN, and the change in that from the perfect film, in eV", "rows": ["Zn 58 (4 O and 1 H, was 4 O) 2.01 0.17 0.06", "O 84 (Ga2Zn2) 2.41 0.72 0.00", "Zn 68 (4 O) 2.43 -0.35 0.24", "O 139 (In2GaZn, was InGaZn) 2.49 0.04 -0.14", "O 99 (InZn2) 2.58 -0.89 0.04", "O 148 (Ga2Zn) 2.70 0.11 0.08", "O 125 (InGaZn2) 2.86 0.18 -0.08", "O 100 (Ga3) 2.98 0.08 -0.13", "Ga 31 (4 O) 3.08 0.25 0.07", "Zn 48 (4 O) 3.09 0.10 -0.06", "Ga 47 (4 O) 3.28 -0.22 -0.19", "O 121 (Ga3) 3.38 -0.04 -0.24", "Ga 35 (4 O) 3.41 0.07 0.03", "O 96 (GaZn2) 3.41 -0.09 0.21", "O 72 (In3Ga) 3.52 0.51 0.09", "In 17 (5 O) 3.68 0.56 0.07", "O 81 (In2Ga) 3.97 -0.76 0.10"]}, "initial-state_shifts_in_r²SCAN_of_the_cell's_96_O": {"mean_change_from_the_perfect_film_of_the_11_within_4_Å_eV": -0.06, "greatest_eV": {"here": 0.72, "at_the_same_sites_in_the_perfect_film": 0.87}, "number_over_+0.8_eV": {"here": 0, "at_the_same_sites_in_the_perfect_film": 1}}, "rough_addition_to_the_shifts_beside_the_defect_if_it_were_alone,_with_no_background_or_free_carriers,_as_a_point_charge_in_the_film's_calculated_static_permittivity_eV": -0.2, "mean_seconds_for_one_hole_on_16_vCPUs,_with_the_last_two_starting_from_r²SCAN's_orbitals": {"the start in PBEsol": 308, "r²SCAN": 590, "LAK": 540, "HSE06": 3048}, "run_times": ["r²SCAN ground state, with core levels and field gradients, in VASP, 2 runs (168 to 169 atoms): 471 to 721 s each on 16 vCPUs (Intel Xeon).", "single points with a core hole in r²SCAN, then LAK, then HSE06, in VASP, 2 runs (169 atoms): 4,175 to 4,799 s each on 16 vCPUs (AMD EPYC).", "LAK ground state, with core levels and field gradients, in VASP (169 atoms): 1,228 s on 16 vCPUs (Intel Xeon).", "HSE06 ground state, with core levels and field gradients, in VASP (169 atoms): 3,457 s on 16 vCPUs (AMD EPYC)."]}